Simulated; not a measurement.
{"formula": "NiGe", "space_group": "C2/m", "property": "surface energy and work function", "of": {"face": "(0 1 0)", "termination": "NiGe, with NiGe at 1.89 Å beneath it as cut"}, "method": {"name": "r²SCAN on a slab", "program": "dft", "known_error": "In our r²SCAN tests, work functions were 0.2 eV too low on average and up to 0.7 (37 faces of 16 crystals), and five elements' mean surface energies within 21% of measurement; compounds' are untested."}, "notes": ["The slab has no spin, so any moment that Ni would take up at the face is left out.", "The surface stress is rough: in our test on one face of a metal, it went from 0.8 to 1.9 N/m with the mesh and the thickness.", "The cut breaks 28.5 Ni–Ge (2.37 to 2.48 Å), 3.6 Ge–Ge (2.78 Å) and 3.6 Ni–Ni (2.61 Å) bonds per nm², for the two new faces together.", "The slab is bare and stoichiometric. A learned potential (PET-OMat) chose its cut and starting positions, from which r²SCAN relaxed it. A reconstruction may have been missed, and no other thickness was tried."], "values": {"surface_energy_J_per_m2": 1.28, "work_function_eV": 4.81, "tensile_surface_stress_averaged_over_directions_N_per_m": 2.4, "outer_atoms_move_out_from_slab_middle_A": {"Ni": -0.13, "Ge": 0.12}}, "structure": {"cell": {"a": 11.691, "b": 3.776, "c": 4.902, "beta": 101.3}, "sites": [["Ni", "2a", 0, 0, 0], ["Ni", "2c", 0, 0, 0.5], ["Ni", "4i", 0.2048, 0, 0.3291], ["Ge", "4i", 0.1859, 0, 0.825], ["Ge", "4i", 0.4293, 0, 0.71]], "relaxed_in": "r²SCAN", "starting_structure": "a calculated one from the Alexandria database", "slab": {"atoms": 48, "thickness_A": 11.3, "surface_cell": {"a": 4.9, "b": 11.69, "gamma": 101.3}}}, "ground_state": {"method": "r²SCAN", "program": "dft", "energy_above_hull_meV_per_atom": 42, "magnetic_order": "none"}, "notes_on_the_results": {"notes": ["The remaining notes are on the crystal's structure and ground state.", "The crystal lies 42 meV per atom above another structure of this formula, a measured one (COD 9008935) in space group Pnma."]}, "run_times": {"this_property": ["The learned potential PET-OMat, first guess at the structure, which DFT may not use (8 atoms): 8 s on 4 vCPUs (AMD EPYC).", "The learned potential PET-OMat, screening and relaxations of candidate slabs, 4 runs (at most 112 atoms): from 38 s (1 face) to 5.2 min (17 faces) on 16 vCPUs (AMD EPYC), summing to 8.3 min.", "r²SCAN relaxation in a fixed cell, 3 runs (cell with vacuum): from 53 s (24 atoms, 80 k-points, 5 steps) to 86 s (48 atoms, 30 k-points, 4 steps) on 16 vCPUs (AMD EPYC), summing to 3.5 min.", "r²SCAN single point, 6 runs: from 19 s (8 atoms, 2,160 k-points) to 83 s (48 atoms, 56 k-points, cell with vacuum) on 16 vCPUs (AMD EPYC), summing to 5.3 min.", "Together these used 4.6 vCPU-hours.", "These runs were for 3 cuts of its faces together."]}}